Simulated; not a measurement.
{"formula": "C14H16N4O3", "space_group": "P-1", "property": "relaxed structure and formation energy", "method": {"name": "r²SCAN+rVV10", "program": "dft", "known_error": "On molecular and organic crystals with hydrogen in our tests, none with a Hubbard U, it put 14 formation energies 0.1 eV per atom below their measured enthalpies, and made volumes 5% too small, on average. Its competing phases and elements may have used any of our builds. Put on one zero, their energies agreed within 0.13 meV per atom in nine of ten, but about one magnetic run in fifty ended in another state."}, "notes": ["The hull is built from a list of measured and predicted phases of these elements, in the same method. Most of those were relaxed by a learned potential and then loosely by DFT, which in a few left the potential's cell as it was.", "The formation energy leaves out zero-point energy, which matters with so much hydrogen.", "The cohesive energy is relative to free atoms, and not to free molecules.", "An organic compound can lie far above the hull and still keep, since its bonds change only over high barriers.", "The groups are judged by their atoms' distances, and leave out bonds to metals.", "A label such as C1 counts that element's sites, in the structure's order.", "The formation energy is relative to graphite, H₂ molecules, O₂ molecules and N₂ molecules.", "Our list of phases has no other structure of this formula, so none was compared.", "In a crystal of molecules, the gap in r²SCAN+rVV10 was typically 35 to 45% narrower than by G₀W₀ in our tests."], "values": {"formation_energy_eV_per_atom": -0.242, "energy_above_hull_meV_per_atom": 162, "cohesive_energy_eV_per_atom": 4.92, "band_gap_eV": 2.52, "gap_is_direct": true, "least_direct_gap_eV": 2.52, "density_g_per_cm3": 1.55, "volume_Å3_per_atom": 8.37, "magnetic_order": "none", "covalent_groups_of_non_metals_per_formula_unit": {"C14H16N4O3": 1}, "dimensions_of_bonding": 0, "is_polar": false, "nearest_neighbours_Å": {"H–O": 1.02, "C–H": 1.08, "C–O": 1.22, "C–N": 1.31, "C–C": 1.37}, "neighbours": {"C1": "3 H at 1.09 Å and 1 C at 1.51 Å", "C2": "2 O at 1.22 and 1.33 Å (121° apart) and 1 C at 1.48 Å", "C3 and C8": "3 C at 1.37 to 1.48 Å", "C4 and C9": "1 H at 1.08 to 1.09 Å, 1 N at 1.31 to 1.35 Å and 1 C at 1.37 to 1.40 Å (N–C–C 124°)", "C5": "1 O at 1.26 Å and 2 C at 1.43 and 1.44 Å", "C6, C11 and C13": "2 H at 1.09 Å (108 to 110° apart), 1 N at 1.47 to 1.48 Å and 1 C at 1.51 to 1.53 Å (N–C–C 103 to 113°)", "C7": "2 N at 1.32 and 1.39 Å and 1 C at 1.41 Å", "C10": "3 N (1 at 1.33, 1 at 1.35 and 1 at 1.37 Å)", "C12 and C14": "2 H at 1.09 Å (108 to 109° apart) and 2 C at 1.52 to 1.53 Å (C–C–C 103°)", "H1, H2, H3, H4, H6, H7, H8, H9, H10, H11, H12, H13, H14, H15 and H16": "1 C at 1.08 to 1.09 Å", "H5": "1 O at 1.02 Å, facing 1 O at 1.52 Å (O–H···O 157°)", "O1 and O3": "1 C at 1.22 to 1.26 Å", "O2": "1 H at 1.02 Å and 1 C at 1.33 Å", "N1 and N4": "3 C at 1.33 to 1.48 Å", "N2 and N3": "2 C at 1.31 to 1.37 Å (116° apart)"}, "lowest_mixture_of_other_formulas": [{"formula": "NH3·H2O", "space_group": "Pbca", "share_of_atoms": 0.378, "formation_energy_eV_per_atom": -0.675}, {"formula": "C", "share_of_atoms": 0.365}, {"formula": "NH4CH2O2N", "space_group": "Ibam", "share_of_atoms": 0.149, "formation_energy_eV_per_atom": -0.731, "structure_is_from": "the Materials Project"}, {"formula": "NH3", "space_group": "P2_13", "share_of_atoms": 0.108, "formation_energy_eV_per_atom": -0.365, "structure_is_from": "the Materials Project"}], "energy_above_that_mixture_meV_per_atom": 162}, "structure": {"cell": {"a": 6.795, "b": 9.956, "c": 10.382, "alpha": 104.43, "beta": 113.84, "gamma": 88.8}, "sites": [["C", "2i", 0.0024, 0.1569, 0.1861], ["C", "2i", 0.1151, 0.7292, 0.2132], ["C", "2i", 0.1602, 0.629, 0.303], ["C", "2i", 0.1597, 0.4904, 0.2394], ["C", "2i", 0.2103, 0.6758, 0.4566], ["C", "2i", 0.2116, 0.2458, 0.2373], ["C", "2i", 0.2461, 0.427, 0.4599], ["C", "2i", 0.2511, 0.5681, 0.5313], ["C", "2i", 0.3052, 0.5954, 0.6816], ["C", "2i", 0.3304, 0.3655, 0.6708], ["C", "2i", 0.358, 0.1184, 0.6726], ["C", "2i", 0.4089, 0.1519, 0.9211], ["C", "2i", 0.4286, 0.2965, 0.8999], ["C", "2i", 0.4649, 0.0568, 0.8025], ["H", "2i", 0.0337, 0.8486, 0.7219], ["H", "2i", 0.0188, 0.0512, 0.1315], ["H", "2i", 0.129, 0.8017, 0.8919], ["H", "2i", 0.1221, 0.454, 0.1238], ["H", "2i", 0.1671, 0.8627, 0.3922], ["H", "2i", 0.2456, 0.2509, 0.1446], ["H", "2i", 0.1893, 0.0765, 0.6074], ["H", "2i", 0.2432, 0.1248, 0.9029], ["H", "2i", 0.3464, 0.2052, 0.3136], ["H", "2i", 0.3157, 0.7025, 0.7435], ["H", "2i", 0.3237, 0.3685, 0.9322], ["H", "2i", 0.3602, 0.9365, 0.1639], ["H", "2i", 0.4058, 0.6542, 0.041], ["H", "2i", 0.4052, 0.9483, 0.7743], ["H", "2i", 0.4404, 0.1027, 0.5997], ["H", "2i", 0.4841, 0.8541, 0.9695], ["O", "2i", 0.0684, 0.6964, 0.0821], ["O", "2i", 0.1285, 0.8615, 0.2858], ["O", "2i", 0.2186, 0.8023, 0.5214], ["N", "2i", 0.2031, 0.3914, 0.3127], ["N", "2i", 0.2833, 0.3262, 0.5267], ["N", "2i", 0.346, 0.4993, 0.7527], ["N", "2i", 0.3675, 0.2671, 0.7419]], "relaxed_in": "r²SCAN+rVV10", "before_relaxation": {"source": "a measured one from the Crystallography Open Database", "space_group": "P-1", "cell": {"a": 7.123, "b": 10.149, "c": 10.223, "alpha": 103.33, "beta": 109.79, "gamma": 92.43}, "sites": [["C", "2i", 0.0134, 0.1605, 0.1945], ["C", "2i", 0.0814, 0.7181, 0.2167], ["C", "2i", 0.1432, 0.6225, 0.3082], ["C", "2i", 0.1459, 0.4891, 0.2442], ["C", "2i", 0.203, 0.6671, 0.4621], ["C", "2i", 0.2065, 0.2515, 0.2358], ["C", "2i", 0.253, 0.4265, 0.4635], ["C", "2i", 0.2553, 0.5628, 0.5365], ["C", "2i", 0.3185, 0.5872, 0.6861], ["C", "2i", 0.355, 0.3653, 0.6734], ["C", "2i", 0.3891, 0.1242, 0.6703], ["C", "2i", 0.4352, 0.15, 0.9174], ["C", "2i", 0.4601, 0.2925, 0.8999], ["C", "2i", 0.4797, 0.061, 0.7951], ["H", "2i", 0.0149, 0.8418, 0.7206], ["H", "2i", 0.0255, 0.0699, 0.1466], ["H", "2i", 0.0941, 0.8049, 0.869], ["H", "2i", 0.1073, 0.4632, 0.1445], ["H", "2i", 0.125, 0.8528, 0.3737], ["H", "2i", 0.2333, 0.2547, 0.1496], ["H", "2i", 0.2506, 0.0844, 0.6147], ["H", "2i", 0.2991, 0.1244, 0.9113], ["H", "2i", 0.3159, 0.2132, 0.2954], ["H", "2i", 0.3246, 0.676, 0.7389], ["H", "2i", 0.3726, 0.349, 0.9356], ["H", "2i", 0.3764, 0.9383, 0.1817], ["H", "2i", 0.4017, 0.6646, 0.0505], ["H", "2i", 0.4177, 0.9677, 0.7725], ["H", "2i", 0.4663, 0.113, 0.6073], ["H", "2i", 0.4713, 0.8568, 0.9907], ["O", "2i", 0.0294, 0.6865, 0.0875], ["O", "2i", 0.0867, 0.8466, 0.2871], ["O", "2i", 0.2091, 0.7896, 0.5275], ["N", "2i", 0.2008, 0.3925, 0.3155], ["N", "2i", 0.3016, 0.3281, 0.5296], ["N", "2i", 0.3698, 0.4947, 0.7573], ["N", "2i", 0.4017, 0.2687, 0.7432]]}}, "measured": ["Measured at an unlisted temperature: a = 7.123 Å, b = 10.149 Å, c = 10.223 Å, α = 103.33°, β = 109.79° and γ = 92.43° (Acta Crystallographica C, 1998; COD 2007914). The relaxed volume is 7.6% smaller. In the measured cell, the relaxed fractional coordinates put the farthest atom 0.42 Å from its measured place."], "notes_on_the_results": {"notes": ["DFT reaches this structure both by itself and after a learned potential has taken the relaxation's first steps. No distortion of lower symmetry was looked for, except any that an order of spins or orbitals brings, so the crystal may be unstable against one.", "Its volume ends 8% smaller than in the measured structure from which it began. The calculation leaves out thermal and zero-point expansion.", "The strongest bonds, judged by their lengths, form separate C₁₄H₁₆O₃N₄ groups, and the shortest contact between those is H–O at 2.18 Å. Between atoms other than H it is C–O at 3.12 Å.", "No moments survive from a start with parallel spins.", "The band gap is direct, at the zone-boundary point k = (0, 0.5, 0). Here k is in the reciprocal axes of the conventional cell."]}, "run_times": {"relaxation_and_ground_state": ["The learned potential PET-MAD, first guess at the structure, which DFT may not use (74 atoms): 84 s on 4 vCPUs (AMD EPYC).", "r²SCAN+rVV10 single point, 2 runs (74 atoms, spin-polarised): 17 s (16 k-points) and 18 s (18 k-points) on 16 vCPUs.", "r²SCAN+rVV10 relaxation, 5 runs (74 atoms): from 8 s (12 k-points, 2 steps) to 53 s (18 k-points, 16 steps) on 16 vCPUs (AMD EPYC), summing to 2.2 min.", "r²SCAN+rVV10 single point with band energies, 2 runs (74 atoms, 16 k-points): 15 s (bands at 16 k-points) and 27 s (bands at 78 k-points) on 16 vCPUs (AMD EPYC).", "Together these used 62 vCPU-minutes."]}}